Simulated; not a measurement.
{"formula": "InAl3As4", "space_group": "P-43m", "property": "effective masses", "method": {"name": "r²SCAN without spin–orbit coupling or phonons, as the bare bands' conductivity masses, averaged over each edge's carriers at 300 K", "program": "The DFT code and BoltzTraP2 26.3.1", "known_error": "In our tests against HSE06 with spin–orbit coupling, r²SCAN's mean masses were 8% off for the electrons of 12 semiconductors and 13% off for the holes of nine, which were mostly too light."}, "notes": ["The distance to the next band is the least at one k-point, among the states within 0.1 eV of the edge.", "Spin–orbit coupling on its heavy atoms can change the masses markedly.", "Spin–orbit coupling splits a degenerate valence top, and in our tests on nine cubic crystals made the holes' density-of-states mass 1.8 times lighter.", "Coordinates of k are in the reciprocal axes of the conventional cell.", "The remaining notes are on the crystal's structure and ground state.", "The gap in r²SCAN is typically 20 to 30% too narrow, by our tests."], "structure": {"cell": {"a": 5.78}, "sites": [["In", "1a", 0, 0, 0], ["Al", "3c", 0, 0.5, 0.5], ["As", "4e", 0.2606, 0.2606, 0.2606]], "relaxed_in": "r²SCAN", "starting_structure": "an ordered model of a disordered alloy, made by putting other elements into a structure from the Materials Project or the Crystallography Open Database and relaxing it with the learned potential PET-OMat"}, "values": {"electron_mass_mₑ": 0.47, "electron_density_of_states_mass_mₑ": 0.9, "effective_density_of_conduction_states_at_300_K_per_cm3": 2.1e+19, "conduction_bottom_at": "near k = (0.05, 0, 0)", "distance_to_the_next_conduction_band_eV": 0.04, "hole_mass_mₑ": 0.56, "hole_density_of_states_mass_mₑ": 2.4, "effective_density_of_valence_states_at_300_K_per_cm3": 9.1e+19, "valence_top_at": "Γ", "distance_to_the_next_valence_band_eV": 0.0}, "ground_state": {"method": "r²SCAN", "program": "dft", "energy_above_hull_meV_per_atom": 11, "magnetic_order": "none"}, "notes_on_the_results": {"notes": ["The conduction band comes within 0.02 eV of its bottom at Γ too.", "Three bands meet at the valence top."]}, "run_times": {"this_property": ["r²SCAN single point with band energies, 3 runs (8 atoms, 54 k-points): from 6 s (bands at 2 k-points) to 15 s (bands at 85 k-points) on 4 vCPUs (AMD EPYC), summing to 29 s.", "r²SCAN single point with band energies, 4 runs (8 atoms, 54 k-points): from 7 s to 13 s (both of those: bands at 320 k-points) on 16 vCPUs (AMD EPYC), summing to 44 s.", "BoltzTraP2, band interpolation and Boltzmann transport (8 atoms, 8 bands, 527 irreducible k-points): 10 s on 4 vCPUs (Intel Xeon).", "Together these used 14 vCPU-minutes."]}}